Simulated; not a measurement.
{"formula": "YAuSn", "space_group": "F-43m", "property": "surface energy and band edges", "of": {"face": "(3 1 1)", "terminations": ["Au, with Sn at 0.50 Å beneath it as cut", "Y, with Sn at 1.01 Å beneath it as cut"]}, "method": {"name": "r²SCAN on a slab", "program": "dft"}, "notes": ["The cut breaks 13.4 Y–Sn (3.35 Å), 8.1 Au–Sn (2.90 Å) and 8.1 Y–Au (2.90 Å) bonds per nm², for the two new faces together.", "The slab's two sides differ, so its energy and stress are their means, and any pair of numbers is in the order of the terminations.", "The slab is bare and stoichiometric. A learned potential (PET-OMat) chose its cut.", "The values leave out spin–orbit coupling.", "The remaining notes are on the crystal's structure and ground state.", "In an intermetallic compound, boride, carbide or silicide of a transition metal, the gap in r²SCAN can be too wide as well as too narrow.", "With spin–orbit coupling a gap in r²SCAN is usually too narrow, so it needn't be nearer the real one than the gap without."], "caution": "Some of these results are doubtful; see the notes after them.", "structure": {"cell": {"a": 6.697}, "sites": [["Y", "4a", 0, 0, 0], ["Au", "4c", 0.25, 0.25, 0.25], ["Sn", "4b", 0.5, 0.5, 0.5]], "relaxed_in": "r²SCAN", "starting_structure": "a calculated one from the Alexandria database", "slab": {"atoms": 33, "thickness_A": 22.2, "surface_cell": {"a": 4.74, "b": 8.2, "gamma": 106.8}}}, "values": {"mean_surface_energy_J_per_m2": null, "ionisation_energy_eV": null, "electron_affinity_eV": null}, "ground_state": {"method": "r²SCAN", "program": "dft", "energy_above_hull_meV_per_atom": 0, "magnetic_order": "none"}, "notes_on_the_results": {"notes": ["As cut, the slab seems to have an electric field inside, from a polar cut or from charge that passes between its sides, and it wasn't relaxed. Another termination of this face needn't have one. Such a field tilts a slab's levels, and makes its energy depend on its thickness. So its figures are unreliable, and none is given as a value.", "The remaining notes are on the crystal's structure and ground state.", "Spin–orbit coupling takes the ground state's density of states at the Fermi level from 0.00 to 0.03 per eV per atom."], "on_the_method": {"known_error": "None applies, since it gives no value."}}, "run_times": {"this_property": ["The learned potential PET-OMat, first guess at the structure, which DFT may not use (3 atoms): 7 s on 4 vCPUs (AMD EPYC).", "The learned potential PET-OMat, screening and relaxations of candidate slabs, 4 runs (at most 128 atoms): from 31 s (1 face) to 2.4 min (8 faces) on 16 vCPUs (AMD EPYC), summing to 4.3 min.", "r²SCAN single point, 13 runs: from 14 s (3 atoms, 324 k-points) to 2.2 min (3 atoms, 3,024 k-points) on 4 vCPUs (Intel Xeon), summing to 12 min.", "r²SCAN single point, 14 runs: from 23 s (18 atoms, 144 k-points, cell with vacuum) to 8.5 min (66 atoms, 42 k-points, cell with vacuum) on 16 vCPUs (Intel Xeon), summing to 37 min.", "r²SCAN relaxation in a fixed cell, 8 runs (cell with vacuum): from 19 s (42 atoms, 16 k-points, 2 steps) to 5.1 min (48 atoms, 20 k-points, 4 steps) on 16 vCPUs, summing to 15 min.", "r²SCAN single point with band energies (42 atoms, 25 k-points, bands at 16 k-points, cell with vacuum): 62 s on 16 vCPUs (Intel Xeon).", "r²SCAN single point with band energies (3 atoms, 6×6×6 k-mesh, bands at 1 k-point): 6 s on 4 vCPUs (Intel Xeon).", "HSE06 single point, 4 runs: from 9 s (3 atoms, 6×6×6 k-mesh) to 14 min (48 atoms, 9 k-points, cell with vacuum) on 16 vCPUs, summing to 18 min.", "Together these used 21 vCPU-hours.", "These runs were for 6 cuts of its faces together."]}}